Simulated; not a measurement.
{"formula": "Cs2Ni3S4", "space_group": "P6_3/mmc", "property": "point defect", "of": {"defect": "S vacancy", "site": ["S", "4e", 0, 0, 0.1548]}, "method": {"name": "r²SCAN+rVV10 supercell at one k-point, searched from several starting structures in PBEsol, corrected for its size, and set against HSE06's band edges", "program": "VASP 6.6.1, with our DFT code for the band edges and the permittivity, and pydefect 0.10.1 for the correction", "known_error": "Seven anion vacancies' levels were 0.6 eV from measured ones on average; formation energies were 0.5 eV off for Schottky and Frenkel pairs, nearly all in halides, and a like calculation of neutral oxygen vacancies was 0.8 eV off."}, "notes": ["The remaining notes are on the crystal's structure and ground state.", "The gap in r²SCAN+rVV10 is typically 20 to 30% too narrow, by our tests."], "caution": "Some of these results are doubtful; see the notes after them.", "structure": {"cell": {"a": 5.81, "c": 14.951}, "sites": [["Cs", "4f", "1/3", "2/3", 0.0877], ["Ni", "6h", 0.8337, 0.6674, 0.25], ["S", "4e", 0, 0, 0.1548], ["S", "4f", "1/3", "2/3", 0.6548]], "relaxed_in": "r²SCAN+rVV10", "starting_structure": "a calculated one from the Materials Project"}, "values": {"host_band_gap_eV": 2.38, "stable_charges": [1, 0, -1], "transition_levels": [{"charges": "+1/0", "above_valence_band_eV": 0.7, "below_conduction_band_eV": 1.68}, {"charges": "0/-1", "above_valence_band_eV": 1.98, "below_conduction_band_eV": 0.4}], "formation_energy_with_fermi_level_at_valence_band_top_eV": {"+2": 1.36, "+1": 0.44, "0": 1.15, "-1": 3.13}, "formation_energy_with_fermi_level_in_mid_gap_eV": 1.15, "growth_for_these_energies": {"favours_the_defect": "most", "chemical_potentials_from_elements_at_0_K_eV": {"S": -1.44}, "in_equilibrium_with": ["elemental Ni", "solid Cs₂S from the Materials Project"]}, "opposite_growth": {"chemical_potentials_from_elements_at_0_K_eV": {"S": -0.22}, "in_equilibrium_with": ["solid Cs₂S₃ from the Materials Project", "solid NiS₂ from the Materials Project"], "adds_to_formation_energy_eV": 1.22}, "unpaired_electrons": {"+1": 1, "0": 0, "-1": 1}, "capture_of_a_carrier": {"charge_before": 1, "captures": "electron", "zero_phonon_line_eV": 1.68, "relaxation_energy_eV": 0.04, "mean_phonon_energy_meV": null, "huang_rhys_factor": null, "classical_barrier_to_nonradiative_capture_eV": null, "emission_peak_if_radiative_eV": 1.64, "emission_width_at_300_K_eV": 0.11}}, "ground_state": {"method": "r²SCAN+rVV10", "program": "our DFT code", "energy_above_hull_meV_per_atom": 0, "magnetic_order": "none"}, "notes_on_the_results": {"notes": ["Charges from +2 to −2 were calculated, in a supercell of 54 atoms whose images lie 10.1 Å apart. There, at one mean-value k-point, away from Γ, VASP relaxed ten defect structures with PBEsol, and then, with r²SCAN+rVV10, the best at each charge that the defect held. A relaxation stops, often at its first step in the second functional, once it is predicted to gain under 4 meV more in the first or 8 meV in the second, and that gain is counted. One that runs out of steps may have up to 50 meV left. The size correction (after Kumagai and Oba) uses a static permittivity of 6.4 to 8.9 by axis. Of two sites it is on the one that is lowest at a charge of +2, by 0.16 eV in PBEsol. Its other charges were started only there, and on another site its levels may differ.", "Aligned by the mean electrostatic potential, HSE06's valence-band top lies 0.76 eV below r²SCAN+rVV10's, and its conduction-band bottom 0.53 eV above r²SCAN+rVV10's, whose gap is 1.09 eV with the supercell's settings. Unless it is said below, a deep level stays put while those edges move, so its depth changes by that edge's shift.", "At a charge of +1, with one unpaired electron and 43% of the atoms' spin on seven Ni, its 3 nearest Ni (at first 2.20 Å away) move about 0.05 Å outwards. At a charge of 0, its 3 nearest Ni (at first 2.20 Å away) move about 0.05 Å outwards. At a charge of −1, with one unpaired electron and 77% of the atoms' spin on three Ni, its 3 nearest Ni (at first 2.20 Å away) move about 0.05 Å outwards.", "At a charge of +1 the defect can capture an electron from the conduction-band bottom, which frees 1.68 eV. The atoms then move, by 1.2 amu^½ Å in mass-weighted distance, and give 0.04 eV to phonons, so the emission peaks at 1.64 eV. They relax too little within the cell for the phonons' energy to be told from noise, but by a classical estimate the band is 0.11 eV wide at half its height at 300 K. As it came, that energy is 23 meV, for a Huang–Rhys factor of 1.7, which is only for information. The two states' parabolas cross 16.9 eV up, which is the classical barrier to capture without light. Any error in HSE06's gap passes into these energies. With so little relaxation the barrier can't be told from noise either. In our tests in GaN, this method's emission peaks were 0.15 to 0.9 eV too low.", "At a charge of +2, where it isn't stable, the last carriers may be the band's own, which only so small a cell holds near the defect. The level (+1/0) lies inside r²SCAN's own valence band, and would leave the gap if it moved with that edge to HSE06's. The level (0/−1) lies inside r²SCAN's own conduction band, and would leave the gap if it moved with that edge to HSE06's.", "Another form of this crystal is 3 meV per atom lower, so this one may be unstable to a distortion that this supercell can't hold."]}, "run_times": {"this_property": ["Our DFT code, r²SCAN single point, 2 runs (18 atoms): 14 s (32 k-points) and 19 s (147 k-points) on 4 vCPUs (AMD EPYC).", "Our DFT code, r²SCAN single point with band energies, 3 runs (18 atoms, 32 k-points): from 10 s (bands at 33 k-points) to 11 s (bands at 42 k-points) on 16 vCPUs (AMD EPYC), summing to 31 s.", "Our DFT code, HSE06 single point with band energies (18 atoms, 50 k-points, bands at 3 k-points): 3.4 min on 16 vCPUs (AMD EPYC).", "Our DFT code, r²SCAN single point with band energies (18 atoms, 50 k-points, bands at 4 k-points): 12 s on 4 vCPUs (AMD EPYC).", "Our DFT code, r²SCAN DFPT Γ-point phonons, permittivity and Born charges with their ground state (18 atoms, 81 k-points, further k-points of its own for the field's response): 85 s on 16 vCPUs (AMD EPYC).", "pydefect, finite-size charge corrections, 12 runs: 2 to 3 s each on 4 vCPUs (AMD EPYC), summing to 30 s.", "Its runs, timed or not, include those on the perfect crystal, and any on an element, but not those behind its hull of competing phases."]}}